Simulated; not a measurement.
{"material": "amorphous SiO₂/largely crystalline HfO₂ with an oxide layer of 75% Ga and 25% Mo", "family": "dipole layers between amorphous silica and largely crystalline hafnia", "design": {"dopant": "Mo", "codopant": "Ga", "share": 75}, "added_cations_1e14_per_cm2": {"Ga": 5.44, "Mo": 1.81}, "method": "Learned potentials made this structure. NEP89 quenched the two films, and PET-MAD relaxed them, and then, with every mass set to 25 u, melted the middle of the stack at 5000 K, held it at 3200 K for 4.5 ps, cooled it to 1400 K in 9 ps and then to 100 K, and relaxed it. r²SCAN at 500 eV (PAW, Γ point, dipole correction) then relaxed it for up to 12 steps, towards 0.12 eV/Å. Atoms tagged 0 stayed where the potentials put them, and those tagged 2 moved as one body. The undoped stacks' and crystalline oxides' values were calculated beforehand in the DFT code, with the same PAW files. A threshold shift is the vacuum step of a blank, which is the same stack with a layer of HfO₂, less this stack's.", "check_against_measurements": "This method missed its check: for six elements, differences between mean shifts were 0.32 V off, where 0.25 was allowed and predicting no change gives 0.44. That supports a large change's direction, and not its size. The other quantities are unchecked. No measured shift was compared for Ga. No measured shift was compared for Mo.", "limits": "There is no silicon channel, gate metal or fixed charge, and the layer was put at the interface by hand. The potentials have no explicit long-range electrostatics. PET-MAD's energies favour large dipoles more than r²SCAN's do, so it probably exaggerates differences between layers. The slab's free faces can set its gap. The melt's height is fixed by an assumed volume for each oxide, which the added thickness mostly repeats.", "note": "This is one small glass. Its step scatters from glass to glass by 0.6 to 1.2 V, depending on the layer, so only the mean of many is a prediction. A state's shares are as the DFT code divides it among the atoms, and another division would give other shares.", "zero_of_the_shifts": "The blank only adds HfO₂ to HfO₂, which should shift nothing, yet its vacuum step lies 0.26 ± 0.05 V from that of the stack with no layer, for an unknown cause. So the zero of these shifts is unsure by about that much, and those from the blank were mostly more negative than the measured ones.", "threshold_shift_of_all_cells_V": {"mean": 0.204, "standard_error": 0.068, "cells": 126, "mean_from_the_stack_with_no_layer": 0.467}, "r2SCAN": {"vacuum_step_hafnia_less_silica_eV": -1.228, "slab_gap_eV": 2.375, "highest_filled_state_shares": {"O": 0.95, "Si": 0.0, "Hf": 0.05, "Mo": 0.0, "Ga": 0.0}, "lowest_empty_state_shares": {"O": 0.4, "Si": 0.0, "Hf": 0.03, "Mo": 0.54, "Ga": 0.02}, "threshold_shift_V": -0.447, "largest_force_left_eV_per_angstrom": 0.136, "dopants": {"Ga": {"effective_coordination_number": 4.17, "oxygen_bond_angstrom": 1.876, "share_of_its_oxygens_on_Si": 0.29, "share_of_its_oxygens_on_Hf": 0.57}, "Mo": {"effective_coordination_number": 4.41, "oxygen_bond_angstrom": 1.814, "share_of_its_oxygens_on_Si": 0.2, "share_of_its_oxygens_on_Hf": 0.5}}, "Si_O_Si_bridges": 44, "oxygens_on_one_Si": 8, "O_O_bonds": 0}, "structure_from_the_learned_potentials": {"cell_angstrom": [10.5, 10.5, 30.0], "elements": "O O O Si O O O Si Si Si O O O O Si O O O O O O O O O O Si Si O O O Si Si O Si O O Si O O O Si Si Si O Si O O Si O O O O O O O O Si O Si O O Si Si O Si O Si Si O Si O O O Hf O O Hf O O Hf O O O Hf O O Hf Hf Hf O O Hf Hf O O O Hf Hf O O O O O O O Hf O Hf Hf Hf O O O O O O O Hf O O Hf O O Hf O Hf O O O Hf Hf O Hf O O O O O O O O Hf Hf O Mo O O O Ga O O Ga O O Ga Mo O O O Ga Ga O O O O O Ga", "tags": "10011101101011011000001010011010111000100000101001110010001011000011011122122111111212222111221121222212211112121222111122112111111121211222212111111111111111111111111", "positions_angstrom": [[8.933, 10.016, 11.998], [8.244, 7.063, 5.454], [1.873, 1.411, 7.273], [5.159, 8.212, 12.361], [2.416, 6.33, 13.078], [2.353, 6.393, 10.491], [1.326, 9.439, 7.543], [7.098, 6.398, 10.973], [10.28, 2.83, 9.851], [7.905, 9.722, 8.75], [4.006, 0.254, 14.205], [9.821, 8.393, 6.732], [8.13, 7.663, 11.058], [8.803, 9.456, 15.774], [4.308, 3.884, 6.663], [2.346, 0.889, 11.767], [5.885, 3.355, 10.346], [9.495, 9.501, 9.079], [7.973, 9.884, 5.539], [5.726, 4.216, 5.939], [7.394, 2.097, 5.807], [3.8, 10.243, 7.768], [9.146, 1.497, 13.606], [7.485, 3.846, 7.856], [7.235, 5.847, 9.465], [7.238, 3.66, 6.243], [0.405, 1.994, 7.023], [1.333, 3.094, 10.17], [5.606, 7.001, 11.349], [1.698, 5.361, 8.009], [3.138, 7.121, 14.25], [2.68, 9.256, 8.39], [3.545, 3.424, 11.069], [2.529, 9.775, 11.418], [10.062, 1.738, 11.042], [7.784, 0.582, 7.869], [1.443, 4.853, 6.479], [3.001, 4.612, 5.968], [5.188, 1.531, 12.192], [8.394, 4.509, 5.464], [8.338, 4.94, 8.714], [3.43, 1.327, 7.663], [1.965, 6.646, 8.949], [0.536, 7.417, 9.006], [7.688, 9.139, 11.494], [4.382, 4.26, 8.267], [9.32, 4.145, 9.77], [0.031, 8.687, 8.135], [7.431, 8.528, 7.711], [2.333, 9.788, 9.842], [4.667, 7.575, 13.807], [6.492, 9.114, 12.603], [0.649, 3.451, 6.386], [0.347, 5.81, 5.676], [7.076, 9.801, 10.118], [4.195, 2.248, 6.576], [9.213, 5.822, 5.991], [9.158, 5.789, 7.618], [6.346, 2.619, 11.708], [9.852, 1.128, 6.143], [4.008, 9.188, 11.791], [2.192, 2.559, 11.46], [8.248, 0.815, 6.315], [3.086, 7.684, 8.33], [8.273, 8.459, 6.296], [10.147, 2.132, 8.418], [1.515, 6.889, 11.815], [4.38, 3.324, 9.656], [3.798, 1.894, 9.135], [8.982, 1.117, 12.031], [0.142, 6.096, 11.821], [1.417, 4.209, 15.766], [9.081, 1.205, 22.27], [5.157, 10.041, 22.971], [3.311, 9.332, 19.296], [3.883, 2.899, 24.168], [5.356, 6.362, 22.658], [9.622, 0.542, 17.898], [9.46, 8.081, 21.831], [1.522, 4.582, 20.347], [1.419, 5.34, 18.406], [7.022, 7.518, 16.09], [2.299, 8.408, 14.704], [2.777, 7.924, 23.914], [9.589, 4.349, 18.092], [0.989, 4.575, 22.475], [5.25, 2.828, 22.628], [7.71, 1.162, 23.806], [0.319, 6.571, 22.458], [8.631, 8.257, 18.541], [7.037, 9.568, 20.417], [5.054, 7.244, 16.629], [2.536, 4.578, 23.777], [3.338, 9.879, 24.363], [8.837, 4.005, 22.011], [6.39, 1.476, 15.097], [10.418, 2.773, 22.735], [0.828, 9.957, 18.698], [5.956, 8.31, 23.46], [6.805, 6.149, 24.155], [3.743, 4.482, 22.132], [6.271, 4.547, 22.251], [6.885, 0.052, 17.839], [8.671, 9.683, 23.768], [1.082, 8.519, 23.005], [9.944, 6.591, 18.596], [10.24, 5.717, 20.447], [4.866, 10.08, 18.187], [9.975, 4.418, 16.18], [7.932, 7.783, 23.329], [3.516, 6.174, 15.566], [9.079, 2.832, 24.288], [0.893, 8.005, 18.945], [1.406, 2.908, 24.34], [1.507, 6.333, 24.219], [1.061, 0.916, 22.8], [9.084, 4.581, 14.298], [7.035, 7.551, 19.921], [1.325, 1.263, 15.146], [4.815, 1.418, 19.196], [10.168, 10.012, 22.206], [3.81, 7.952, 22.256], [7.987, 5.86, 19.29], [2.642, 10.134, 15.613], [6.094, 0.219, 24.546], [8.815, 4.021, 19.983], [7.226, 6.896, 21.745], [0.171, 3.079, 20.526], [3.573, 3.499, 17.248], [3.367, 7.407, 19.91], [9.919, 0.648, 15.92], [9.754, 6.466, 16.468], [7.843, 4.475, 23.653], [5.153, 6.8, 20.45], [6.374, 1.1, 22.241], [2.06, 6.448, 21.035], [3.681, 0.777, 17.023], [6.604, 2.914, 24.136], [9.235, 6.208, 23.665], [3.76, 1.102, 22.292], [3.962, 6.19, 24.177], [8.163, 0.463, 19.482], [2.636, 1.298, 23.939], [3.09, 3.399, 19.812], [3.369, 2.223, 18.512], [1.523, 8.562, 11.926], [3.834, 6.42, 18.064], [0.958, 9.839, 16.689], [8.163, 2.944, 14.227], [3.891, 2.946, 14.585], [7.799, 2.343, 19.718], [9.178, 5.858, 12.836], [9.02, 7.464, 13.618], [1.851, 1.298, 18.741], [2.681, 5.171, 17.058], [5.035, 1.689, 14.041], [10.056, 10.314, 20.232], [4.265, 8.986, 16.451], [6.564, 3.217, 13.252], [1.986, 2.909, 14.536], [7.611, 8.992, 17.183], [7.655, 5.3, 11.995], [5.818, 8.188, 18.285], [7.655, 1.779, 11.391], [9.088, 2.556, 15.907], [1.579, 3.155, 12.825], [8.789, 7.596, 15.31]]}, "structure_after_r2SCAN": {"cell_angstrom": [10.5, 10.5, 30.0], "elements": "O O O Si O O O Si Si Si O O O O Si O O O O O O O O O O Si Si O O O Si Si O Si O O Si O O O Si Si Si O Si O O Si O O O O O O O O Si O Si O O Si Si O Si O Si Si O Si O O O Hf O O Hf O O Hf O O O Hf O O Hf Hf Hf O O Hf Hf O O O Hf Hf O O O O O O O Hf O Hf Hf Hf O O O O O O O Hf O O Hf O O Hf O Hf O O O Hf Hf O Hf O O O O O O O O Hf Hf O Mo O O O Ga O O Ga O O Ga Mo O O O Ga Ga O O O O O Ga", "tags": "10011101101011011000001010011010111000100000101001110010001011000011011122122111111212222111221121222212211112121222111122112111111121211222212111111111111111111111111", "positions_angstrom": [[8.967, 10.121, 12.086], [8.244, 7.063, 5.454], [1.873, 1.411, 7.273], [5.202, 8.348, 12.377], [2.44, 6.637, 13.198], [2.29, 6.45, 10.534], [1.326, 9.439, 7.543], [7.14, 6.498, 10.982], [10.232, 2.839, 9.86], [7.905, 9.722, 8.75], [4.471, 0.818, 14.656], [9.821, 8.393, 6.732], [8.188, 7.751, 11.073], [8.894, 9.8, 15.826], [4.308, 3.884, 6.663], [2.319, 0.974, 11.781], [5.873, 3.33, 10.316], [9.495, 9.501, 9.079], [7.973, 9.884, 5.539], [5.726, 4.216, 5.939], [7.394, 2.097, 5.807], [3.8, 10.243, 7.768], [9.038, 1.698, 13.721], [7.485, 3.846, 7.856], [7.267, 5.878, 9.494], [7.238, 3.66, 6.243], [0.405, 1.994, 7.023], [1.282, 3.046, 10.199], [5.654, 7.126, 11.371], [1.698, 5.361, 8.009], [3.178, 7.511, 14.314], [2.68, 9.256, 8.39], [3.495, 3.546, 10.989], [2.528, 9.867, 11.425], [9.838, 1.912, 11.122], [7.784, 0.582, 7.869], [1.443, 4.853, 6.479], [3.001, 4.612, 5.968], [4.938, 1.958, 12.45], [8.394, 4.509, 5.464], [8.338, 4.94, 8.714], [3.43, 1.327, 7.663], [1.965, 6.646, 8.949], [0.536, 7.417, 9.006], [7.748, 9.229, 11.528], [4.382, 4.26, 8.267], [9.326, 4.182, 9.762], [0.031, 8.687, 8.135], [7.431, 8.528, 7.711], [2.378, 9.824, 9.841], [4.74, 7.774, 13.852], [6.527, 9.251, 12.6], [0.649, 3.451, 6.386], [0.347, 5.81, 5.676], [7.113, 9.833, 10.13], [4.195, 2.248, 6.576], [9.213, 5.822, 5.991], [9.158, 5.789, 7.618], [6.243, 2.685, 11.745], [9.852, 1.128, 6.143], [4.006, 9.3, 11.844], [2.198, 2.643, 11.486], [8.248, 0.815, 6.315], [3.086, 7.684, 8.33], [8.273, 8.459, 6.296], [10.147, 2.132, 8.418], [1.512, 7.018, 11.882], [4.368, 3.331, 9.635], [3.798, 1.894, 9.135], [8.855, 1.224, 12.166], [0.154, 6.217, 12.044], [1.406, 4.631, 15.844], [8.824, 1.812, 22.416], [4.901, 10.648, 23.116], [3.172, 9.871, 19.398], [3.627, 3.506, 24.314], [5.1, 6.969, 22.804], [9.659, 0.868, 17.943], [9.194, 8.685, 21.95], [1.459, 5.112, 20.57], [1.358, 5.783, 18.568], [6.991, 7.968, 16.228], [2.491, 8.934, 14.646], [2.52, 8.531, 24.06], [9.484, 4.857, 18.206], [0.732, 5.182, 22.621], [4.994, 3.436, 22.774], [7.454, 1.769, 23.952], [0.063, 7.178, 22.604], [8.573, 8.743, 18.658], [6.881, 10.157, 20.38], [5.018, 7.693, 16.804], [2.28, 5.185, 23.923], [3.081, 10.486, 24.509], [8.582, 4.6, 22.133], [6.553, 2.591, 15.41], [10.162, 3.38, 22.881], [0.858, 10.441, 18.85], [5.7, 8.917, 23.606], [6.549, 6.756, 24.301], [3.487, 5.089, 22.278], [6.015, 5.154, 22.397], [6.868, 0.505, 17.807], [8.414, 10.29, 23.914], [0.826, 9.126, 23.151], [9.864, 7.075, 18.698], [10.122, 6.253, 20.549], [4.874, 10.572, 18.384], [9.973, 4.812, 16.32], [7.675, 8.39, 23.475], [3.448, 6.668, 15.723], [8.823, 3.439, 24.433], [0.855, 8.471, 19.065], [1.149, 3.515, 24.486], [1.251, 6.94, 24.365], [0.804, 1.523, 22.945], [8.959, 4.862, 14.493], [6.921, 8.081, 20.057], [1.461, 1.655, 15.18], [4.766, 1.883, 19.406], [9.912, 10.619, 22.352], [3.554, 8.559, 22.402], [7.86, 6.379, 19.442], [2.797, 10.603, 15.706], [5.838, 0.826, 24.692], [8.707, 4.544, 20.103], [6.985, 7.487, 21.904], [0.04, 3.653, 20.712], [3.561, 4.003, 17.438], [3.162, 7.945, 20.01], [10.074, 0.964, 15.986], [9.743, 6.884, 16.548], [7.586, 5.082, 23.799], [4.96, 7.422, 20.61], [6.118, 1.708, 22.387], [1.886, 7.019, 21.2], [3.694, 1.258, 17.226], [6.348, 3.521, 24.282], [8.979, 6.815, 23.811], [3.504, 1.71, 22.438], [3.705, 6.797, 24.323], [8.15, 0.94, 19.462], [2.38, 1.905, 24.084], [2.995, 3.877, 19.999], [3.331, 2.713, 18.691], [1.486, 8.687, 11.913], [3.732, 6.915, 18.216], [1.136, 10.288, 16.829], [8.142, 3.176, 14.468], [3.87, 3.538, 14.68], [7.813, 2.816, 19.71], [9.117, 6.067, 12.968], [8.831, 7.684, 13.684], [1.771, 1.847, 18.836], [2.639, 5.64, 17.224], [5.155, 2.397, 14.278], [10.002, 10.854, 20.353], [4.272, 9.446, 16.628], [6.619, 3.437, 13.179], [1.967, 3.354, 14.586], [7.646, 9.452, 17.225], [7.69, 5.428, 12.033], [5.737, 8.636, 18.435], [7.401, 1.612, 11.571], [9.363, 2.859, 16.03], [1.638, 3.314, 12.837], [8.731, 7.947, 15.38]]}, "run_times": ["melt and quench of 2 cells with the learned potential PET-MAD, 64 runs (167 atoms): 2,276 to 6,122 s each on 4 vCPUs (AMD EPYC, Intel Xeon).", "r²SCAN relaxation, 128 runs (167 atoms): 87 to 890 s each on 16 vCPUs (AMD EPYC, Intel Xeon).", "HSE06 single point, 4 runs (167 atoms): 673 to 1,024 s each on 16 vCPUs (AMD EPYC, Intel Xeon)."]}